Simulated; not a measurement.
{"formula": "Hf4RhIn", "space_group": "P4/mmm", "property": "optical response and colour of a metal", "method": {"name": "r²SCAN", "program": "dft", "known_error": "In our tests on 21 metals, its reflectance near 633 nm missed the measured one by 4 percentage points in the median, but by 19 to 28 in copper, TiN and AuAl₂, and in an earlier test by 38 in VN."}, "notes": ["The spectrum is that of independent particles, without local fields or spin–orbit coupling. The free electrons' damping isn't calculated, but taken as 0.1 eV. The transitions between bands are smeared by 0.1 eV, and their lifetimes, which would smooth peaks and dips, are left out.", "A reflectance is a flat surface's at normal incidence, and the colour is that of its mirror reflection in daylight. They and ε are means over polarisations. The film is free-standing and has that mean ε, and the sunlight is AM1.5G. The sphere is far smaller than the wavelength, and a value for a range is a mean over photon energy.", "The lowest plasmon is taken as the first energy at which ε₁ rises through zero with an ε₂ under 2, or under 5 if that zero is sharp. The strongest peak of energy loss can lie far higher. Over 8 eV ε₁ often grazes zero, so the plasmon can be many eV wide, and another zero could have counted. Its energy hasn't been tested against measurement."], "structure": {"cell": {"a": 3.248, "c": 11.594}, "sites": [["Hf", "2g", 0, 0, 0.3181], ["Hf", "2h", 0.5, 0.5, 0.1418], ["Rh", "1a", 0, 0, 0], ["In", "1d", 0.5, 0.5, 0.5]], "relaxed_in": "r²SCAN", "starting_structure": "a guess, made by putting other elements into another crystal's structure, and relaxing or resizing it with learned potentials"}, "values": {"unscreened_plasma_energy_of_free_electrons_eV": 3.82, "least_unscreened_plasma_energy_over_polarisations_eV": 2.23, "polarisation_of_plasmon_and_onset": "across c", "lowest_plasmon_eV": 13.25, "interband_onset_eV": null, "reflectance_percent": {"450 nm": 54, "550 nm": 54, "633 nm": 56, "650 nm": 55}, "permittivity_at_633_nm": {"ε1": 5.7, "ε2": 28}, "interband_ε2": {"0.5 eV": 37, "0.75 eV": 30, "1 eV": 24, "1.25 eV": 24, "1.5 eV": 22, "2 eV": 27, "3 eV": 16, "5 eV": 8.9}, "colour_CIELAB": {"L*": 79, "a*": 1, "b*": 1, "C*": 2}, "sunlight_absorbed_by_an_opaque_piece_percent": 45, "daylight_through_a_10_nm_film_percent": 19, "width_of_hyperbolic_range_eV": 0.0, "absorption_of_a_small_sphere_in_water_um2_per_um3": {"400 to 700 nm": 12, "700 to 1350 nm": 4.9}, "mean_interband_ε2_from_800_to_2500_nm": 26}, "ground_state": {"method": "r²SCAN", "program": "dft", "energy_above_hull_meV_per_atom": 0, "magnetic_order": "none"}, "notes_on_the_results": {"notes": ["The DFT code found the electrons' ground state again for the spectrum, with its own PAW datasets, at the structure that an earlier build had relaxed. The spectrum's ε₁ includes, at each photon energy, the part from the empty bands above those that are summed, and from the atoms' cores where their datasets allow that.", "The free electrons' plasma energy is 3.82 eV (4.4 across c and 2.2 along c). The plasmon is given for light polarised across c, where the crystal conducts best. That polarisation's ε₁ first rises through zero at 1.06 eV, but with an ε₂ of 26 that is too damped to count as a plasmon. The lowest zero that is sharp, or has little loss, is the plasmon at 13.25 eV.", "For light polarised across c, the ε₂ of the transitions between bands is already over 1 at 0.3 eV, the lowest energy that is looked at, so no onset is given. A clear window, in which it stays under 1 just above the plasmon, is looked for only where the plasmon lies under 5 eV.", "At 633 nm, depending on the polarisation, it reflects 53% across c and 62% along c, a contrast of 9 points.", "The absorption of a small sphere of it in water has no strong, clear peak between 0.5 and 5 eV, but rises to 61 μm² per μm³ by 5 eV. The sphere's plasmon needs ε₁ near −3.5 and a small ε₂.", "From 3.75 eV to 4.64 eV, ε₁ is negative for one polarisation and positive for another, and that is the widest of several such stretches. But to count as hyperbolic it has to be larger in size than ε₂ in both, and no such range is 0.05 eV wide. Within that stretch it comes nearest at 4.48 eV, where ε is −3.4 + 13i across c and 1.7 + 12i along c.", "ε₁ only grazes zero at the plasmon of 13.25 eV, so a small change in ε₁ would remove that crossing. At energies just above the plasmon it stays under 0.01, and it turns negative again at 13.30 eV. Its widest positive stretch after that is from 16.11 eV to the spectrum's end, at 24.00 eV."]}, "run_times": {"this_property": ["r²SCAN single point with independent-particle optics (6 atoms, 484 k-points, 63 empty bands, k·p interpolation between 242 of the k-points): 45 s on 16 vCPUs (Intel Xeon)."]}}